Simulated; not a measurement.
{"formula": "Ag2ZnGeS4", "space_group": "I-4", "property": "surface energy and band edges", "of": {"face": "(1 1 2)", "terminations": ["S, with 2 S at 0.21 Å beneath it as cut", "S, with Ag2ZnGe at 2.23 Å beneath it as cut"]}, "method": {"name": "r²SCAN on a slab, with HSE06 for the band edges that are marked so", "program": "dft", "known_error": "In our tests on ten faces, ionisation energies were on average 0.4 eV off in HSE06 and 0.8 in r²SCAN, and up to 1.1 and 1.7 too low (MgO), and seven faces' affinities 0.3 and 0.4 eV off on average, and up to 0.9 and 1.2; the surface energy is untested."}, "notes": ["The band edges are the crystal's own, and leave out the face's states in the gap, which either side may hold.", "The cut parts a slightly buckled plane of atoms, and a face that ends in the whole plane can have very different values.", "The cut breaks 7.5 Ag–S (2.54 to 2.57 Å) and 3.7 Zn–S (2.33 Å) bonds per nm², for the two new faces together.", "The slab's two sides differ, so its energy and stress are their means, and any pair of numbers is in the order of the terminations.", "The slab is bare and stoichiometric. A learned potential (PET-OMat) chose its cut and starting positions, from which r²SCAN relaxed it, with its middle held. A reconstruction may have been missed.", "The remaining notes are on the crystal's structure and ground state.", "r²SCAN puts Cu's and Ag's filled d levels too high, so such a compound's gap is typically 0.6 to 1.1 eV too narrow, and can close."], "caution": "Some of these results are doubtful; see the notes after them.", "values": {"mean_surface_energy_J_per_m2": 0.53, "ionisation_energy_eV": [6.41, 7.02], "electron_affinity_eV": [4.96, 5.57], "ionisation_energy_hse06_eV": [6.92, 7.53], "electron_affinity_hse06_eV": [4.76, 5.37], "filled_surface_states_above_valence_top_eV": 0.32, "mean_tensile_surface_stress_averaged_over_directions_N_per_m": 0.0, "outer_atoms_move_out_from_slab_middle_A": [{"S": 0.25}, {"S": 0.15}]}, "structure": {"cell": {"a": 5.743, "c": 10.414}, "sites": [["Ag", "2a", 0, 0, 0], ["Ag", "2c", 0, 0.5, 0.25], ["Zn", "2b", 0, 0, 0.5], ["Ge", "2d", 0, 0.5, 0.75], ["S", "8g", 0.2101, 0.2598, 0.6275]], "relaxed_in": "r²SCAN", "starting_structure": "a calculated one from the Materials Project", "slab": {"atoms": 48, "thickness_A": 19.2, "surface_cell": {"a": 6.6, "b": 8.12, "gamma": 90.0}}}, "ground_state": {"method": "r²SCAN", "program": "dft", "energy_above_hull_meV_per_atom": 0, "magnetic_order": "none"}, "notes_on_the_results": {"notes": ["Another cut of this face, which the learned potential puts about as low or lower, wasn't calculated to the end or failed a check."]}, "run_times": {"this_property": ["The learned potential PET-OMat, first guess at the structure, which DFT may not use (8 atoms): 10 s on 4 vCPUs (AMD EPYC).", "The learned potential PET-OMat, screening and relaxations of candidate slabs, 5 runs (at most 128 atoms): from 43 s (1 face) to 7.5 min (14 faces) on 16 vCPUs, summing to 13 min.", "r²SCAN single point, 27 runs: from 16 s (48 atoms, 4 k-points, cell with vacuum) to 8.3 min (96 atoms, 35 k-points, cell with vacuum) on 16 vCPUs, summing to 42 min.", "r²SCAN single point, 10 runs: from 9 s (8 atoms, 96 k-points) to 28 s (32 atoms, 4 k-points, cell with vacuum) on 4 vCPUs (AMD EPYC), summing to 2.3 min.", "r²SCAN relaxation in a fixed cell, 4 runs (cell with vacuum): from 34 s (32 atoms, 6 k-points, 7 steps) to 92 s (80 atoms, 4 k-points, 7 steps) on 16 vCPUs (AMD EPYC), summing to 3.4 min.", "r²SCAN single point with band energies, 2 runs (cell with vacuum): 96 s (48 atoms, 12 k-points, bands at 20 k-points) and 1.9 min (80 atoms, 6 k-points, bands at 14 k-points) on 16 vCPUs (AMD EPYC).", "r²SCAN single point with band energies, 2 runs (8 atoms, bands at 1 k-point): 6 s (4×4×4 k-mesh) and 8 s (5×5×5 k-mesh) on 4 vCPUs (AMD EPYC).", "HSE06 single point with band energies (8 atoms, 5×5×5 k-mesh, bands at 2 k-points): 30 s on 16 vCPUs (AMD EPYC).", "HSE06 single point, 2 runs (4 k-points, cell with vacuum): 7.1 min (32 atoms) and 60 min (48 atoms) on 16 vCPUs.", "Together these used 35 vCPU-hours.", "These runs were for 9 cuts of its faces together."]}}